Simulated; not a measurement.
{"formula": "Na2CeMgSe4", "space_group": "P2/m", "property": "relaxed structure and formation energy", "method": {"name": "r²SCAN+rVV10", "program": "dft", "known_error": "On compounds with a large volume per atom in our tests, it missed measured formation enthalpies by 0.06 eV per atom and volumes by 1.7% on average. Its competing phases and elements may have used any of our builds. Put on one zero, their energies agreed within 0.13 meV per atom in nine of ten, but about one magnetic run in fifty ended in another state."}, "notes": ["A learned potential took the relaxation's first steps, and DFT finished it. No distortion of lower symmetry was looked for, except any that an order of spins or orbitals brings, so the crystal may be unstable against one.", "The hull is built from a list of measured and predicted phases of these elements, in the same method. Most of those were relaxed by a learned potential and then loosely by DFT, which in a few left the potential's cell as it was.", "A label such as Na1 counts that element's sites, in the structure's order.", "The formation energy is relative to bcc Na, fcc Ce, hcp Mg and trigonal Se.", "Our list of phases has no other structure of this formula, so none was compared.", "r²SCAN leaves the 4f electron of trivalent Ce at the Fermi level, which can make an insulator a metal. A partly filled 4f shell has several states in r²SCAN, and a calculation can end in one that is up to 0.1 eV per atom above the lowest."], "caution": "Some of these results are doubtful; see the notes after them.", "values": {"formation_energy_eV_per_atom": -1.599, "energy_above_hull_meV_per_atom": 16, "cohesive_energy_eV_per_atom": 4.0, "band_gap_eV": 1.05, "gap_is_direct": true, "least_direct_gap_eV": 1.05, "density_g_per_cm3": 4.47, "volume_Å3_per_atom": 24.43, "magnetic_order": "none", "dimensions_of_bonding": 3, "is_polar": false, "nearest_neighbours_Å": {"Mg–Se": 2.79, "Ce–Se": 2.81, "Na–Se": 2.97}, "neighbours": {"Na1": "6 Se (2 at 2.98 and 4 at 3.04 Å) [NaSe₆ octahedron, angles 85 to 95°]", "Na2": "6 Se at 2.97 Å [NaSe₆ octahedron, angles 84 to 96°]", "Ce": "6 Se (2 at 2.81 and 4 at 2.86 Å) [CeSe₆ octahedron]", "Mg": "6 Se at 2.79 Å [MgSe₆ octahedron, angles 85 to 95°]", "Se1": "1 Mg at 2.79 Å, 2 Ce at 2.86 Å and 3 Na (2 at 2.97 and 1 at 2.98 Å)", "Se2": "2 Mg at 2.79 Å, 1 Ce at 2.81 Å and 3 Na (1 at 2.97 and 2 at 3.04 Å)"}, "lowest_mixture_of_other_formulas": [{"formula": "Na2CeSe3", "space_group": "C2/m", "share_of_atoms": 0.75, "formation_energy_eV_per_atom": -1.663, "structure_is_from": "Alexandria"}, {"formula": "MgSe", "space_group": "Fm-3m", "share_of_atoms": 0.25, "formation_energy_eV_per_atom": -1.473, "structure_is_from": "the Materials Project"}], "energy_above_that_mixture_meV_per_atom": 16}, "structure": {"cell": {"a": 6.927, "b": 4.12, "c": 7.241, "beta": 108.98}, "sites": [["Na", "1a", 0, 0, 0], ["Na", "1e", 0.5, 0.5, 0], ["Ce", "1f", 0, 0.5, 0.5], ["Mg", "1g", 0.5, 0, 0.5], ["Se", "2m", 0.2494, 0, 0.7334], ["Se", "2n", 0.2643, 0.5, 0.277]], "relaxed_in": "r²SCAN+rVV10", "before_relaxation": {"source": "a calculated one from the Alexandria database", "space_group": "P2/m", "cell": {"a": 6.981, "b": 4.167, "c": 7.355, "beta": 108.98}, "sites": [["Na", "1a", 0, 0, 0], ["Na", "1e", 0.5, 0.5, 0], ["Ce", "1f", 0, 0.5, 0.5], ["Mg", "1g", 0.5, 0, 0.5], ["Se", "2m", 0.2467, 0, 0.7307], ["Se", "2n", 0.2662, 0.5, 0.2803]]}}, "notes_on_the_results": {"notes": ["Through its 6 Se, Na1 shares edges with 6 Na, 4 Ce and 2 Mg, and corners with 6 Mg. Through its 6 Se, Na2 shares edges with 6 Na, 2 Ce and 4 Mg, and corners with 6 Ce. Through its 6 Se, Ce shares edges with 6 Na, 2 Ce and 4 Mg, and corners with 6 Na. Through its 6 Se, Mg shares edges with 6 Na, 4 Ce and 2 Mg, and corners with 6 Na.", "No moments survive from a start with parallel spins.", "The band gap is direct, at Γ. The conduction bands are as low at the zone-boundary point k = (0.5, 0, −0.5), to within 0.01 eV. Here k is in the reciprocal axes of the conventional cell.", "At its size, the gap in r²SCAN+rVV10 is typically 20 to 40% too narrow, by our tests, and can be under half the real one.", "Its Ce comes out tetravalent, with no moment, which is doubtful in a compound without N, O, F or Cl: in our tests Ce was trivalent in all 30 such compounds that had a gap and a measured structure, though most of their formulas ask for that. So the real crystal, if it exists, may have moments on Ce, and then a narrower gap or none, whatever the method's usual error."]}, "run_times": {"relaxation_and_ground_state": ["The learned potential PET-MAD, first guess at the structure, which DFT may not use (8 atoms): 15 s on 4 vCPUs (AMD EPYC).", "r²SCAN+rVV10 single point, 2 runs (8 atoms): 20 s (48 k-points, spin-polarised) and 25 s (200 k-points) on 4 vCPUs (Intel Xeon).", "r²SCAN+rVV10 relaxation (8 atoms, 96 k-points, 5 steps): 14 s on 16 vCPUs (Intel Xeon).", "r²SCAN+rVV10 single point with band energies (8 atoms, 54 k-points, bands at 114 k-points): 17 s on 16 vCPUs (Intel Xeon).", "r²SCAN+rVV10 single point with band energies, 2 runs (8 atoms, 54 k-points): 16 s (bands at 8 k-points) and 22 s (bands at 45 k-points) on 4 vCPUs (Intel Xeon).", "Together these used 15 vCPU-minutes."]}}